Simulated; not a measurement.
{"fragment": "CH2CCHC(CH2)OH", "formula": "C5H6O", "face": "Mo(111)", "about": "Part of a network of reactions for the thermal atomic layer deposition of Mo on itself. The slab was cut from the crystal at rev-vdW-DF2's lattice (a = 3.149 Å), and is 9.7 Å thick, with its lowest 50% of atoms held. In rev-vdW-DF2 its surface energy is 8% above that of the lowest face that was tried, (110). In rev-vdW-DF2's tests of this slab with Cl, CO and an adatom, a finer k-mesh than the energies' moved an energy of adsorption by up to 0.03 eV (1.5%), a wider cell (where the site was the same) by 0.010 eV (0.6%), and more held layers by 0.06 eV (3.7%), where the percentages are of those energies' mean size.", "method": "Plane-wave PAW DFT. rev-vdW-DF2 made the structures and vibrations, from starts that learned potentials proposed, and r²SCAN+rVV10, optB88-vdW and RPBE are single points on those structures. optB88-vdW is close kin to rev-vdW-DF2, so their agreement shows little, and RPBE has no dispersion, so it binds large fragments too weakly. A star marks what is adsorbed. Each fragment is alone in its cell on a clean face, where a film that grows is crowded and rough. Energies are electronic, with no zero-point energy unless they say so. The slab is Mo84, with its lowest 42 atoms held, in a cell of 1.20 nm² by 25 Å, with a dipole correction. Its k-mesh is 2×2 shifted for structures and 3×3 shifted for energies, which are extrapolated from a Gaussian smearing of 0.2 eV. Each energy had a search for lower electronic states. rev-vdW-DF2's also tested for a magnet, and the other methods have spin only where it found one. Free molecules and solids were relaxed in rev-vdW-DF2 too, in cells and meshes of their own, and each method has one cutoff for them and the slab. Atoms count as bonded within 1.22 times the sum of their covalent radii plus 0.1 Å, and hollows of different stacking aren't told apart. Wavenumbers are with the slab held still, so by the reduced mass the stretch of a bond to one of its atoms is too low, by up to about half where that atom is much the lighter.", "search": "The learned potential PET-MAD relaxed 112 starts, which were made by docking it at random sites. It then tried 96 changes to the lowest. Another learned potential relaxed 144 more starts. DFT relaxed 5 of the proposed structures.", "known_errors": ["Against 9 binding energies of H, O and small molecules on Ru, Rh and Ir, derived from measurements, the mean absolute error was 0.33 eV (29% of the mean size) in rev-vdW-DF2, 0.49 (43%) in r²SCAN+rVV10, 0.33 (29%) in optB88-vdW and 0.29 (25%) in RPBE. In rev-vdW-DF2, all of them were too strong. RPBE's error is mostly that of NH₃ and two alkanes, which it binds too weakly or not at all. In rev-vdW-DF2, 7 differences between them of over 0.2 eV (0.61 on average) were 25% off, and 100% had the right sign. So rev-vdW-DF2 missed our pass mark (0.2 eV and 25%, with differences under 50% off and 85% right in sign). Trends between faces are barely tested. No measured case had a halogen, a precursor or a large ligand, or was on Mo or a compound.", "A random 75 early fragments were searched again, about three times as hard and from another seed. In rev-vdW-DF2 that found a state over 0.1 eV lower (3% of a mean formation energy) in 6 of them, by at most 0.8 eV. The larger ones among them had had about 50 to 65 starts on PET-MAD, where later ones have 112."], "first_starts_that_became_something_else_on_PET-MAD": {"CH2CCHCCH2* + OH*": 4, "cyclo[C(CH2)CH2C(OH)CH]*": 1, "cyclo[C(CH2)(OH)CH2CCH]*": 1, "cyclo[C(OH)CH2CH2CCH]*": 1}, "adsorption_energy_eV": {"reaction": "CH2CCHC(CH2)OH(g) → CH2CCHC(CH2)OH*", "rev-vdW-DF2": -3.93, "r²SCAN+rVV10": -4.4, "optB88-vdW": -3.79, "RPBE": -2.21, "range": "2.19 eV, 61% of their mean size (0.61 eV without RPBE)", "signs": "agree"}, "formation_energy_eV": {"reaction": "5 CH4(g) + H2O(g) → CH2CCHC(CH2)OH* + 8 H2(g)", "rev-vdW-DF2": 3.83, "r²SCAN+rVV10": 4.22, "optB88-vdW": 3.88, "RPBE": 6.1, "range": "2.27 eV, 50% of their mean size (0.39 eV without RPBE)", "signs": "agree"}, "desorption": {"about": "Whole, by detailed balance with an ideal gas, assuming that every collision sticks with no barrier, on 15 sites a nm². It may react sooner. The adsorbate's atoms vibrate harmonically on a rigid slab, with imaginary modes and those under 50 cm⁻¹ raised to that, which understates the entropy of what is loosely bound.", "°C": [200, 300, 400], "rev-vdW-DF2_zero_point_change_on_adsorbing_eV": -0.06, "free_energy_of_adsorption_at_10_Pa_eV": {"rev-vdW-DF2": [-2.48, -2.16, -1.85], "r²SCAN+rVV10": [-2.96, -2.64, -2.33], "optB88-vdW": [-2.34, -2.02, -1.71], "RPBE": [-0.77, -0.45, -0.14]}, "log10_rate_constant_per_s": {"rev-vdW-DF2": [-22.5, -15.1, -10.0], "r²SCAN+rVV10": [-27.6, -19.3, -13.5], "optB88-vdW": [-21.0, -13.9, -8.9], "RPBE": [-4.2, -0.1, 2.9], "range": [23.4, 19.2, 16.4], "range_without_RPBE": [6.6, 5.4, 4.6]}}, "in_rev-vdW-DF2": {"bonded": "C to 2 Mo (×3); C to 1 Mo (×2); O to 1 Mo", "bonds_to_the_slab_Å": {"C1–Mo(s)": [2.37, 2.37], "C4–Mo(s)": [2.21, 2.27], "C5–Mo(s)": [2.35], "C7–Mo(s)": [2.47], "C8–Mo(s)": [2.38, 2.61], "O11–Mo(s)": [2.35]}, "own_bonds_Å": {"C1–C4": 1.46, "C4–C5": 1.46, "C5–C7": 1.41, "C7–C8": 1.43, "C7–O11": 1.38}, "bader_charge_e": -1.36, "bader_charges_e": {"C1": -0.36, "C4": -0.43, "C5": -0.17, "C7": 0.41, "C8": -0.3, "O11": -1.14}, "work_function_eV": {"clean": 4.27, "with_it": 4.02}, "d_band_centre_of_the_bonded_atoms_when_clean_eV": -0.13, "largest_move_of_a_slab_atom_Å": 0.18, "wavenumbers_cm-1": "138 144 198 209 250 271 316 335 394 449 493 518 533 563 610 647 689 822 837 844 931 1014 1077 1143 1169 1264 1290 1373 1377 1467 2818 2904 2917 2924 2952 3015", "poses_and_their_eV_above_it_on_the_structures_mesh": [["C to 2 Mo (×3); C to 1 Mo (×2); O to 1 Mo", 0.0], ["C to 2 Mo (×3); C to 1 Mo (×2); O to 1 Mo", 0.02], ["C to 2 Mo (×3); H to 1 Mo; C to 4 Mo; C to 1 Mo; O to 1 Mo", 0.24], ["C to 2 Mo (×3); C to 1 Mo; O to 1 Mo", 0.28], ["C to 2 Mo (×4); C to 1 Mo", 0.4]], "structure_Å": "C1 0.00 0.00 1.54; H2 -0.55 -0.73 2.18; H3 -0.35 1.04 1.67; C4 1.44 -0.21 1.44; C5 1.81 -1.55 1.88; H6 1.04 -2.16 2.40; C7 3.10 -2.14 1.91; C8 3.29 -3.55 1.81; H9 2.52 -4.20 2.25; H10 4.31 -3.92 2.02; O11 4.24 -1.36 1.83; H12 3.97 -0.42 1.57; Mo(s) 0.66 -0.62 -0.65; Mo(s) -1.85 -0.11 0.07; Mo(s) 2.44 1.25 0.12; Mo(s) 1.70 -3.09 0.11; Mo(s) 4.08 -3.58 -0.68; Mo(s) 5.76 -1.57 0.05"}, "run_times": ["a search for a fragment's poses with the learned potential PET-MAD (96 atoms): 611 s on 16 vCPUs (AMD EPYC).", "relaxations with a learned potential, and not DFT (96 atoms): 26 s on one shared H100.", "rev-vdW-DF2 relaxation of a slab, 6 runs (84 to 96 atoms): 71 to 467 s each on 16 vCPUs (AMD EPYC, Intel Xeon).", "rev-vdW-DF2 single point on a slab, with a search for lower electronic states, 3 runs (84 to 96 atoms): 55 to 929 s each on 16 vCPUs (AMD EPYC, Intel Xeon).", "r²SCAN+rVV10 single point on a slab, with a search for lower electronic states, 2 runs (84 to 96 atoms): 183 to 284 s each on 16 vCPUs (AMD EPYC).", "optB88-vdW single point on a slab, with a search for lower electronic states, 2 runs (84 to 96 atoms): 81 to 282 s each on 16 vCPUs (Intel Xeon).", "RPBE single point on a slab, with a search for lower electronic states, 2 runs (84 to 96 atoms): 168 to 182 s each on 16 vCPUs (Intel Xeon).", "rev-vdW-DF2 force constants of an adsorbate by finite differences in the DFT code, 2 runs (96 atoms): 1,616 to 1,645 s each on 16 vCPUs (Intel Xeon)."]}